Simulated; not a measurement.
{"formula": "CrCl3", "space_group": "C2/m", "property": "relaxed structure and ground state", "method": {"name": "PBE0", "program": "dft", "in_general": "The crystal is relaxed with density functional theory in a plane-wave PAW code, using PBE0, a hybrid functional with a quarter of exact exchange, with spin. DFT starts from a learned potential's guess (PET-MAD or PET-OMat) where that lies near the starting structure, and from the starting structure too where the guess goes far. A few collinear magnetic orders are tried wherever a moment survives, and the relaxation keeps the starting symmetry unless such an order lowers it. All this is at 0 K, for perfectly ordered crystals, without zero-point energy, spin–orbit coupling, a Hubbard U or long-range dispersion forces. Here r²SCAN relaxes each crystal first and searches its magnetic orders. PBE0 then relaxes it again on a coarser k-mesh, and its energy is corrected to the usual mesh by the change that r²SCAN shows between the two. In HSE06, where we tested it, that leaves an error of about 2 meV per atom in an insulator, and up to 20 in a metal. Where both functionals give a crystal no moments and a gap of over 0.15 eV, and r²SCAN shows that the coarser mesh displaces its structure, that is corrected in the same way.", "caveats": ["An early structure has it in P3₂12. This is the accepted one at room temperature, in C2/m."]}, "structure": {"cell": {"a": 6.027, "b": 10.439, "c": 6.961, "beta": 105.89}, "sites": [["Cr", "4g", 0, 0.1667, 0], ["Cl", "4i", 0.2036, 0, 0.1987], ["Cl", "8j", 0.2423, 0.3204, 0.1986]], "relaxed_in": "PBE0", "starting_structure": "a calculated one from the Materials Project", "before_relaxation": {"space_group": "C2/m", "cell": {"a": 6, "b": 10.383, "c": 6.29, "beta": 107.49}, "sites": [["Cr", "4g", 0, 0.1667, 0], ["Cl", "4i", 0.2135, 0, 0.2234], ["Cl", "8j", 0.2481, 0.3222, 0.2224]]}}, "values": {"volume_Å3_per_atom": 26.33, "density_g_per_cm3": 2.5, "formation_energy_eV_per_atom": -1.451, "band_gap_eV": 4.8, "least_direct_gap_eV": 4.85, "magnetic_order": "ferromagnetic", "net_spin_moment_μB_per_formula_unit": 3.0, "largest_atomic_spin_moment_μB": 2.76}, "notes_on_the_results": {"notes": ["Relaxed CrCl₃: space group C2/m, 8 atoms in the primitive cell, 26.33 Å³ per atom, 2.50 g/cm³", "Neighbours: Cr has 6 Cl at 2.35 Å [CrCl₆ octahedron, angles 84 to 94°]. Cl1 has 2 Cr at 2.35 Å (96° apart). Cl2 has 2 Cr at 2.35 Å (96° apart). The shortest Cr–Cr distance is 3.48 Å.", "The strongest bonds, judged by their lengths, form layers, and the shortest contact between those is Cl–Cl at 4.42 Å.", "Formation energy: −1.451 eV per atom, from antiferromagnetic bcc Cr (space group Im-3m) and Cl₂ molecules.", "Magnetism: undecided, since PBE0 can't rank its best parallel and opposed orders. The results here are for the one that is ferromagnetic, with a net moment of 3.00 μB per formula unit (μ₀M = 0.332 T). The moments within atomic spheres, whose radii are about 0.4 of each atom's shortest bond and so grow with it, are Cr 2.76 μB. r²SCAN searched the magnetic orders from 15 collinear starts, and its best with opposed spins was then relaxed in PBE0 too. In PBE0 that lies within 0.1 meV per Cr of parallel spins, give or take 16 on these k-meshes, which is too little to rank them. So that difference isn't given as the energy between orders. In r²SCAN itself, the best order with opposed spins lies within 0.1 meV per Cr of parallel spins.", "r²SCAN had relaxed the crystal to 23.56 Å³ per atom.", "Band gap (PBE0): 4.80 eV, indirect, from the zone-boundary point k = (0, 1, 0) to the zone-boundary point k = (0, 1, 0.5). Both edges belong to the majority spin. The least direct gap within one spin is 4.85 eV, at the zone-boundary point k = (0, 1, 0.5). On this structure r²SCAN's gap is 2.48 eV, and its least direct gap within one spin is 2.54 eV. Here k is in the reciprocal axes of the conventional cell."]}, "run_times": {"this_calculation": ["r²SCAN single point, 21 runs: from 4 s (8 atoms, 32 k-points, light settings) to 9 s (16 atoms, 24 k-points, spin-polarised, light settings) on 4 vCPUs (AMD EPYC), summing to 2.2 min.", "r²SCAN single point, 4 runs (spin-polarised): from 5 s (32 atoms, 12 k-points, light settings) to 15 s (8 atoms, 180 k-points) on 16 vCPUs, summing to 33 s.", "r²SCAN relaxation, 4 runs (spin-polarised): from 6 s (8 atoms, 192 k-points, 2 steps) to 16 s (8 atoms, 216 k-points, 2 steps) on 16 vCPUs, summing to 50 s.", "PBE0 single point, 2 runs (spin-polarised): 16 s (8 atoms, 30 k-points) and 40 s (16 atoms, 15 k-points) on 16 vCPUs.", "PBEsol+U single point, 2 runs (spin-polarised): 4 s (16 atoms, 9 k-points) and 5 s (8 atoms, 18 k-points) on 4 vCPUs (AMD EPYC).", "PBE0 single point, 2 runs (spin-polarised): 50 s (8 atoms, 30 k-points) and 1.8 min (16 atoms, 15 k-points) on 16 vCPUs (AMD EPYC).", "PBE0 relaxation, 4 runs (spin-polarised): from 13 s (8 atoms, 3×3×3 k-mesh, 2 steps) to 5.4 min (16 atoms, 15 k-points, 10 steps) on 16 vCPUs (AMD EPYC), summing to 8.3 min.", "r²SCAN single point with band energies, 2 runs (8 atoms, 180 k-points, spin-polarised): 12 s (bands at 54 k-points) and 33 s (bands at 97 k-points) on 16 vCPUs (Intel Xeon).", "PBE0 single point with band energies (8 atoms, 36 k-points, bands at 2 k-points, spin-polarised): 21 s on 16 vCPUs (AMD EPYC).", "Together these used 4.0 vCPU-hours."]}}